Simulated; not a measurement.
{"material": "amorphous SiO₂/largely crystalline HfO₂ with an oxide layer of V, at 3.6×10¹⁴ cations/cm²", "family": "thinner and thicker dipole layers between amorphous silica and largely crystalline hafnia", "design": {"dopant": "V", "codopant": null, "share": 50, "cations": 4}, "added_cations_1e14_per_cm2": {"V": 3.63}, "method": "Learned potentials made this structure. NEP89 quenched the two films, and PET-MAD relaxed them, and then, with every mass set to 25 u, melted the middle of the stack at 5000 K, held it at 3200 K for 4.5 ps, cooled it to 1400 K in 9 ps and then to 100 K, and relaxed it. r²SCAN at 500 eV (PAW, Γ point, dipole correction) then relaxed it for up to 12 steps, towards 0.12 eV/Å. Atoms tagged 0 stayed where the potentials put them, and those tagged 2 moved as one body. The undoped stacks' and crystalline oxides' values were calculated beforehand in the DFT code, with the same PAW files. A threshold shift is the vacuum step of a blank, which is the same stack with a layer of HfO₂, less this stack's. The blank's layer has as many cations as this one. What HSE06 adds to the blank is taken from a blank with eight. No cell was tested for whether bonds still join the silica to the hafnia.", "check_against_measurements": "At this dose the method failed its check. With La, Al and Y, mean shifts from the blank were 0.165 V off, where predicting no shift gives 0.166, though the three came out in the measured order. From the stack with no layer, which wasn't the check's zero, they were 0.05 V off. The measured values were interpolated or scaled from other doses, and the other elements and quantities are unchecked at this one. No measured shift was compared for V.", "limits": "There is no silicon channel, gate metal or fixed charge, and the layer was put at the interface by hand. The potentials have no explicit long-range electrostatics. PET-MAD's energies favour large dipoles more than r²SCAN's do, so it probably exaggerates differences between layers. The slab's free faces can set its gap. The melt's height is fixed by an assumed volume for each oxide, which the added thickness mostly repeats.", "note": "This is one small glass. Its step scatters from glass to glass by 0.6 to 1.2 V, depending on the layer, so only the mean of many is a prediction. A state's shares are as the DFT code divides it among the atoms, and another division would give other shares.", "zero_of_the_shifts": "The blank only adds HfO₂ to HfO₂, which should shift nothing, yet its vacuum step lies 0.21 ± 0.05 V from that of the stack with no layer, for an unknown cause. So the zero of these shifts is unsure by about that much, and those from the blank were mostly more negative than the measured ones. This layer's mean shift is negative from the blank and positive from the stack with no layer, so the calculation doesn't show which way it moves a threshold.", "threshold_shift_of_all_cells_V": {"mean": -0.183, "standard_error": 0.064, "cells": 127, "mean_from_the_stack_with_no_layer": 0.032}, "r2SCAN": {"vacuum_step_hafnia_less_silica_eV": -1.073, "slab_gap_eV": 2.222, "highest_filled_state_shares": {"Si": 0.0, "O": 0.94, "Hf": 0.06, "V": 0.0}, "lowest_empty_state_shares": {"Si": 0.0, "O": 0.23, "Hf": 0.03, "V": 0.74}, "threshold_shift_V": -0.109, "largest_force_left_eV_per_angstrom": 0.09, "dopants": {"V": {"effective_coordination_number": 4.19, "oxygen_bond_angstrom": 1.747, "share_of_its_oxygens_on_Si": 0.17, "share_of_its_oxygens_on_Hf": 0.78}}, "Si_O_Si_bridges": 45, "oxygens_on_one_Si": 6, "O_O_bonds": 0}, "structure_from_the_learned_potentials": {"cell_angstrom": [10.5, 10.5, 29.0], "elements": "Si Si O O O Si O Si Si O O Si O O Si O O O O O O Si O O Si Si Si Si O O O Si O O O O Si O Si O O O O O Si O O O Si O O Si O Si O O Si O O O Si O Si O O O O O Si O Si O O O O Hf O Hf O Hf O O Hf O Hf Hf O O Hf O O O Hf O Hf O Hf O O O Hf O Hf O Hf Hf O Hf O O O O O O O O O O O O Hf O O O O Hf Hf O O Hf O O O Hf Hf Hf O Hf O O Hf O O O O O V O O O V V O V O O O O", "tags": "01101100010001111011011010111101100111011111110010010011101000001100010021211111222212222112121221111122111221211121212122121212122221222111221111111111111111", "positions_angstrom": [[5.265, 9.789, 6.554], [7.51, 5.788, 9.543], [1.026, 6.073, 13.483], [4.364, 3.748, 6.959], [8.601, 5.373, 10.674], [2.363, 5.279, 14.06], [2.082, 4.79, 7.61], [4.171, 7.804, 8.568], [0.012, 1.104, 7.281], [4.07, 9.794, 12.116], [4.382, 6.175, 8.287], [0.307, 8.926, 6.29], [2.952, 1.602, 7.764], [9.51, 1.572, 12.591], [8.943, 8.441, 11.743], [8.192, 3.597, 13.415], [6.45, 5.291, 12.551], [5.263, 8.869, 7.932], [10.357, 3.839, 11.747], [8.463, 9.868, 12.29], [6.665, 4.502, 9.08], [3.942, 8.251, 11.688], [1.797, 2.93, 9.502], [0.81, 10.486, 6.393], [8.922, 0.364, 13.464], [8.231, 9.89, 6.527], [1.034, 7.052, 12.167], [6.484, 6.763, 11.951], [5.438, 3.13, 13.298], [1.628, 10.452, 12.627], [0.596, 0.721, 8.78], [6.798, 3.723, 12.633], [0.173, 3.21, 14.283], [3.448, 6.298, 5.919], [4.139, 8.991, 5.628], [7.86, 7.45, 12.408], [2.951, 0.417, 11.832], [6.91, 2.994, 11.158], [2.056, 1.378, 9.098], [2.491, 7.663, 12.041], [9.151, 8.309, 10.142], [10.037, 10.365, 14.528], [6.481, 6.768, 10.32], [6.287, 7.116, 15.45], [10.149, 4.934, 10.603], [3.447, 1.842, 12.302], [1.498, 8.148, 5.499], [10.365, 4.466, 9.086], [9.706, 3.101, 13.019], [6.758, 9.815, 5.868], [2.825, 8.132, 7.709], [5.838, 3.431, 10.002], [8.307, 6.558, 8.379], [2.994, 7.885, 6.102], [4.038, 8.108, 10.102], [2.732, 0.475, 10.226], [4.09, 3.29, 12.39], [8.932, 0.849, 6.918], [10.381, 8.137, 12.425], [9.318, 9.075, 5.601], [3.603, 5.219, 7.179], [0.397, 2.699, 7.171], [4.455, 2.186, 7.566], [5.073, 0.924, 6.729], [4.53, 3.873, 10.91], [0.664, 6.168, 10.87], [5.297, 2.321, 8.965], [10.45, 8.149, 7.708], [1.056, 3.74, 8.28], [5.156, 7.515, 12.423], [9.045, 8.014, 8.538], [8.076, 9.159, 7.96], [2.089, 5.732, 23.441], [2.131, 1.878, 19.737], [9.085, 5.732, 23.438], [7.205, 6.018, 19.4], [9.01, 2.443, 16.358], [3.967, 0.57, 19.273], [1.13, 8.287, 17.346], [7.299, 0.722, 19.418], [9.078, 2.923, 23.497], [2.084, 0.482, 23.447], [0.336, 1.774, 23.075], [0.34, 0.52, 21.492], [10.466, 3.906, 16.111], [9.091, 9.611, 21.978], [9.09, 0.483, 23.449], [0.335, 3.246, 21.689], [3.837, 7.022, 23.074], [3.647, 2.164, 17.818], [7.789, 7.496, 18.069], [5.586, 8.172, 23.501], [3.924, 6.061, 19.424], [5.582, 0.482, 23.434], [7.874, 6.496, 16.339], [7.344, 0.515, 21.491], [2.088, 4.36, 21.97], [9.066, 5.006, 19.832], [7.108, 5.006, 17.592], [5.722, 1.902, 19.07], [4.576, 6.334, 15.935], [5.602, 9.996, 19.858], [9.082, 4.357, 21.972], [7.323, 5.768, 21.492], [0.515, 6.932, 15.765], [0.313, 5.953, 19.407], [1.511, 8.389, 14.764], [5.58, 4.362, 21.974], [2.089, 2.924, 23.498], [5.541, 7.106, 19.587], [2.087, 8.174, 23.5], [10.006, 7.678, 19.326], [2.295, 9.693, 19.761], [3.667, 7.192, 17.559], [7.341, 8.492, 21.689], [3.637, 4.521, 18.108], [5.582, 5.73, 23.452], [9.042, 10.012, 19.832], [3.825, 0.513, 21.486], [9.353, 7.979, 16.106], [5.587, 9.603, 21.97], [5.579, 2.922, 23.498], [0.906, 2.949, 17.739], [3.838, 8.488, 21.681], [6.396, 2.145, 16.478], [3.832, 1.773, 23.068], [5.464, 3.565, 17.783], [3.834, 3.236, 21.673], [5.635, 4.554, 19.729], [7.336, 7.021, 23.076], [0.34, 8.492, 21.679], [0.341, 5.769, 21.487], [7.329, 3.242, 21.679], [0.02, 1.163, 19.45], [0.34, 7.026, 23.07], [2.088, 9.61, 21.972], [3.841, 5.765, 21.49], [9.468, 8.972, 17.989], [9.405, 5.496, 15.383], [1.969, 4.511, 19.838], [7.332, 1.776, 23.07], [9.092, 8.172, 23.501], [5.044, 4.495, 16.027], [7.834, 0.055, 17.439], [2.136, 0.485, 15.277], [1.744, 4.94, 15.526], [2.522, 8.546, 18.316], [3.606, 9.768, 17.737], [2.925, 4.2, 13.034], [3.488, 6.384, 14.339], [1.279, 10.052, 14.335], [7.776, 1.314, 16.159], [7.685, 0.751, 14.476], [2.383, 3.158, 18.568], [2.212, 7.156, 19.549], [0.308, 5.63, 17.423], [8.807, 2.073, 19.407], [0.113, 0.114, 17.87]]}, "structure_after_r2SCAN": {"cell_angstrom": [10.5, 10.5, 29.0], "elements": "Si Si O O O Si O Si Si O O Si O O Si O O O O O O Si O O Si Si Si Si O O O Si O O O O Si O Si O O O O O Si O O O Si O O Si O Si O O Si O O O Si O Si O O O O O Si O Si O O O O Hf O Hf O Hf O O Hf O Hf Hf O O Hf O O O Hf O Hf O Hf O O O Hf O Hf O Hf Hf O Hf O O O O O O O O O O O O Hf O O O O Hf Hf O O Hf O O O Hf Hf Hf O Hf O O Hf O O O O O V O O O V V O V O O O O", "tags": "01101100010001111011011010111101100111011111110010010011101000001100010021211111222212222112121221111122111221211121212122121212122221222111221111111111111111", "positions_angstrom": [[5.265, 9.789, 6.554], [7.545, 5.768, 9.553], [1.186, 6.097, 13.56], [4.364, 3.748, 6.959], [8.644, 5.353, 10.678], [2.539, 5.328, 14.132], [2.082, 4.79, 7.61], [4.171, 7.804, 8.568], [0.012, 1.104, 7.281], [4.132, 9.826, 12.079], [4.382, 6.175, 8.287], [0.307, 8.926, 6.29], [2.952, 1.602, 7.764], [9.61, 1.565, 12.729], [9.037, 8.446, 11.759], [8.27, 3.631, 13.425], [6.496, 5.306, 12.569], [5.263, 8.869, 7.932], [10.399, 3.799, 11.763], [8.56, 9.858, 12.362], [6.665, 4.502, 9.08], [4.019, 8.271, 11.69], [1.8, 2.931, 9.496], [0.81, 10.486, 6.393], [9.01, 0.337, 13.562], [8.231, 9.89, 6.527], [1.135, 7.02, 12.207], [6.568, 6.778, 11.964], [5.531, 3.12, 13.304], [1.711, 10.457, 12.695], [0.596, 0.721, 8.78], [6.878, 3.74, 12.635], [0.264, 3.283, 14.347], [3.448, 6.298, 5.919], [4.139, 8.991, 5.628], [7.961, 7.433, 12.409], [2.992, 0.441, 11.847], [6.968, 3.009, 11.153], [2.056, 1.378, 9.098], [2.589, 7.649, 12.068], [9.183, 8.324, 10.145], [10.128, 10.276, 14.593], [6.537, 6.762, 10.337], [6.569, 7.154, 15.588], [10.193, 4.905, 10.627], [3.488, 1.867, 12.323], [1.498, 8.148, 5.499], [10.365, 4.466, 9.086], [9.791, 3.114, 13.093], [6.758, 9.815, 5.868], [2.825, 8.132, 7.709], [5.87, 3.418, 10.007], [8.307, 6.558, 8.379], [2.994, 7.885, 6.102], [4.077, 8.102, 10.104], [2.724, 0.501, 10.249], [4.174, 3.295, 12.417], [8.932, 0.849, 6.918], [10.484, 8.118, 12.411], [9.318, 9.075, 5.601], [3.603, 5.219, 7.179], [0.397, 2.699, 7.171], [4.455, 2.186, 7.566], [5.073, 0.924, 6.729], [4.581, 3.868, 10.926], [0.74, 6.108, 10.93], [5.297, 2.321, 8.965], [10.45, 8.149, 7.708], [1.056, 3.74, 8.28], [5.26, 7.577, 12.429], [9.045, 8.014, 8.538], [8.076, 9.159, 7.96], [2.385, 5.801, 23.634], [2.394, 1.921, 19.94], [9.38, 5.801, 23.631], [7.5, 6.049, 19.592], [9.256, 2.411, 16.464], [4.267, 0.61, 19.46], [1.483, 8.318, 17.469], [7.6, 0.792, 19.609], [9.373, 2.991, 23.69], [2.379, 0.55, 23.64], [0.631, 1.842, 23.268], [0.635, 0.589, 21.685], [10.703, 3.906, 16.223], [9.387, 9.68, 22.171], [9.385, 0.552, 23.642], [0.63, 3.315, 21.882], [4.132, 7.09, 23.267], [3.921, 2.177, 18.017], [8.084, 7.515, 18.276], [5.882, 8.24, 23.694], [4.231, 6.101, 19.607], [5.878, 0.55, 23.627], [8.121, 6.525, 16.538], [7.64, 0.583, 21.684], [2.383, 4.428, 22.163], [9.367, 5.065, 20.023], [7.403, 5.024, 17.79], [6.025, 1.966, 19.252], [4.816, 6.436, 16.031], [5.901, 10.069, 20.059], [9.378, 4.426, 22.165], [7.618, 5.837, 21.684], [0.775, 6.949, 15.951], [0.612, 5.979, 19.579], [1.677, 8.412, 14.852], [5.875, 4.43, 22.167], [2.385, 2.993, 23.691], [5.838, 7.145, 19.785], [2.382, 8.243, 23.692], [10.372, 7.735, 19.482], [2.56, 9.754, 19.928], [3.97, 7.194, 17.722], [7.637, 8.561, 21.882], [3.9, 4.525, 18.317], [5.878, 5.798, 23.645], [9.319, 10.047, 20.014], [4.12, 0.581, 21.679], [9.631, 7.984, 16.316], [5.883, 9.672, 22.163], [5.875, 2.991, 23.691], [1.201, 2.992, 17.883], [4.133, 8.557, 21.874], [6.637, 2.202, 16.646], [4.127, 1.841, 23.26], [5.734, 3.622, 17.968], [4.129, 3.305, 21.866], [5.921, 4.603, 19.913], [7.632, 7.09, 23.268], [0.635, 8.561, 21.872], [0.637, 5.838, 21.68], [7.625, 3.311, 21.872], [0.325, 1.174, 19.63], [0.635, 7.094, 23.262], [2.384, 9.679, 22.165], [4.136, 5.834, 21.683], [9.74, 9.007, 18.18], [9.635, 5.504, 15.593], [2.244, 4.548, 20.024], [7.628, 1.844, 23.263], [9.387, 8.241, 23.694], [5.297, 4.626, 16.24], [8.076, 0.108, 17.609], [2.18, 0.534, 15.351], [1.935, 4.939, 15.591], [2.826, 8.574, 18.5], [3.96, 9.766, 17.954], [3.071, 4.256, 13.085], [3.67, 6.42, 14.454], [1.379, 10.053, 14.407], [7.981, 1.32, 16.298], [7.814, 0.746, 14.614], [2.654, 3.184, 18.758], [2.531, 7.215, 19.737], [0.612, 5.637, 17.589], [9.134, 2.114, 19.595], [0.39, 0.136, 18.039]]}, "run_times": ["melt and quench of 2 cells with the learned potential PET-MAD, 64 runs (158 atoms): 4,164 to 5,514 s each on 4 vCPUs (AMD EPYC).", "r²SCAN relaxation, 128 runs (158 atoms): 107 to 878 s each on 16 vCPUs (AMD EPYC, Intel Xeon).", "HSE06 single point, 4 runs (158 atoms): 490 to 1,251 s each on 16 vCPUs (AMD EPYC, Intel Xeon)."]}